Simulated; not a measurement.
{"formula": "WMnCo", "space_group": "Imma", "property": "electric field gradients and quadrupole couplings", "method": {"name": "r²SCAN", "program": "dft", "known_error": "In our tests on 74 crystals, none a known magnet or with a U, 83 quadrupole couplings lay typically 10% from the measured ones, but small ones can be far off, and in four salts with nearly degenerate d orbitals Fe's Mössbauer splittings were mostly 1.6 to 3 times too large."}, "notes": ["The gradients are for atoms at rest. Vzz is the tensor's principal value of largest size. A coupling is the size of eQVzz/h, for the isotope's tabulated quadrupole moment Q (Stone, IAEA, INDC(NDS)-0833, 2021).", "Spin–orbit coupling is left out, which can move the gradients at and beside W. In our tests it moved some heavy elements' by next to nothing, and Bi's in Bi₂Se₃ by over half.", "We haven't compared a gradient at W with measurement, so the known error doesn't cover it.", "The gradients are those of the magnetic state, whose order, uneven filling of the orbitals or slight distortion can give a site a gradient or an asymmetry that the structure's symmetry forbids. Where it makes a site's atoms differ, the largest is given. An NQR line leaves out the hyperfine field of that order, which would split it.", "The remaining notes are on the crystal's structure and ground state.", "r²SCAN puts the magnetic metals Cr, Fe and Co too low in energy beside many of their compounds, so one that has been made can seem unstable, most of all where that element is among its competing phases.", "r²SCAN can give a metal moments that are too large, or that the real one lacks, and can choose the wrong order."], "caution": "Some of these results are doubtful; see the notes after them.", "structure": {"cell": {"a": 4.673, "b": 4.79, "c": 6.683}, "sites": [["W", "4e", 0, 0.25, 0.6281], ["Mn", "4c", 0.25, 0.25, 0.25], ["Co", "4a", 0, 0, 0]], "relaxed_in": "r²SCAN", "starting_structure": "a calculated one from the Alexandria database"}, "values": {"sites": {"W": {"Vzz_1e21_V_per_m2": -6.2, "asymmetry": 0.72}, "Mn": {"Vzz_1e21_V_per_m2": 1.89, "asymmetry": 0.27, "isotope": "55Mn", "quadrupole_coupling_size_MHz": 15.1, "highest_NQR_line_MHz": 4.47}, "Co": {"Vzz_1e21_V_per_m2": 2.02, "asymmetry": 0.1, "Vzz_axis": "at 30° to its shortest bond (to Mn)", "isotope": "59Co", "quadrupole_coupling_size_MHz": 20.5, "highest_NQR_line_MHz": 4.38}}}, "ground_state": {"method": "r²SCAN", "program": "dft", "energy_above_hull_meV_per_atom": 188, "magnetic_order": "antiferromagnetic"}, "notes_on_the_results": {"notes": ["Among the atoms of Co, Vzz lies along 2 different directions.", "By Löwdin's projections, Co's d orbitals hold 7.83 electrons, and dxy + dx²−y² − (dxz + dyz)/2 − dz² is +0.07, with z along the axis of Vzz. These counts move charge from anions to cations, so they compare only between sites with like neighbours, and to about 0.03 electron. A positive imbalance makes Vzz more positive, but uneven p orbitals, which aren't counted, often outweigh it.", "At W and Mn, a coarser mesh of k-points may change the gradient by up to a quarter, or by 0.04 × 10²¹ V/m² where it is small.", "The remaining notes are on the crystal's structure and ground state.", "The crystal's relaxation began in space group Ima2 with 6 atoms in the primitive cell, and ended within 0.03 Å of the higher symmetry of space group Imma."]}, "run_times": {"this_property": ["r²SCAN single point with electric field gradients, 2 runs (6 atoms, spin-polarised): 73 s (14×14×14 k-mesh) and 3.2 min (5,184 k-points) on 16 vCPUs (AMD EPYC).", "r²SCAN single point (6 atoms, 1,152 k-points, spin-polarised): 50 s on 16 vCPUs (AMD EPYC).", "Together these used 84 vCPU-minutes."]}}